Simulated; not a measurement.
{"formula": "Zr2Cr4Ge3C3", "space_group": "C2/c", "property": "Bader charges", "method": {"name": "r²SCAN, with Bader's analysis of the density", "program": "our DFT code", "known_error": "In our tests on over 100 crystals, our DFT code's and VASP's mean charges of an element differed by 0.01 e in the median, and by about 0.3 e at most, in perchlorates, where our DFT code's match a calculation with all the electrons."}, "notes": ["A Bader charge is not an oxidation state: in a salt it's usually smaller, and in an alloy it also counts how the atoms share the space.", "Our own script averages the atoms' charges, and gives any maximum of the density on a bond between two like atoms of a non-metal or metalloid to those atoms.", "Electrons between the atoms, as in an electride, count as an atom's unless the density has a maximum there.", "The remaining notes are on the crystal's structure and ground state.", "r²SCAN puts the magnetic metals Cr, Fe and Co too low in energy beside many of their compounds, so one that has been made can seem unstable, most of all where that element is among its competing phases.", "r²SCAN can give a metal moments that are too large, or that the real one lacks, and can choose the wrong order."], "structure": {"cell": {"a": 9.239, "b": 5.328, "c": 12.946, "beta": 103.74}, "sites": [["Zr", "8f", 0.045, 0.0812, 0.8908], ["Cr", "8f", 0.1102, 0.4124, 0.0807], ["Cr", "8f", 0.2252, 0.4188, 0.4193], ["Ge", "4e", 0, 0.4964, 0.25], ["Ge", "8f", 0.2098, 0.1252, 0.25], ["C", "4c", 0.25, 0.25, 0], ["C", "8f", 0.0864, 0.2588, 0.5]], "relaxed_in": "r²SCAN", "starting_structure": "a calculated one from the Open Quantum Materials Database"}, "values": {"mean_charges_e": {"Zr": 1.74, "Cr": 1.03, "Ge": -0.8, "C": -1.73}, "mean_basin_volumes_Å3": {"Zr": 12.8, "Cr": 9.6, "Ge": 19.0, "C": 11.3}}, "ground_state": {"method": "r²SCAN", "program": "our DFT code", "energy_above_hull_meV_per_atom": 10, "magnetic_order": "antiferromagnetic"}, "run_times": {"this_property": ["Our DFT code, r²SCAN single point with Bader charges (24 atoms, 288 k-points, spin-polarised): 2.5 min on 16 vCPUs (AMD EPYC)."]}}